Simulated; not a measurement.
{"property": "capture of carriers at a defect's level", "host": "crystalline InGaZnO₄, with Ga and Zn ordered in rows", "formula": "InGaZnO4", "space_group": "P2/m", "defect": "Hf on a site of In next to an interstitial O", "symbol": "Hf_In–O_i", "level": "(0/-1)", "lies_on": "site 2 of In's 2 kinds (6 O at a mean 2.19 Å in the crystal)", "series": ["Capture at the levels of Hf_In–O_i in crystalline InGaZnO₄, with Ga and Zn ordered in rows", "Capture at the (0/-1) level of Hf_In in crystalline InGaZnO₄, with Ga and Zn ordered in rows, alone and with a neighbouring defect", "Capture at the (0/-1) level of O_i in crystalline InGaZnO₄, with Ga and Zn ordered in rows, alone and with a neighbouring defect"], "method": "Every value is calculated by DFT, and not measured, in our plane-wave PAW DFT code. Each is under its method's name: the screened hybrid HSE06; DD-r²SCAN, which is r²SCAN with a share of 1/ε∞ = 0.247 of unscreened exact exchange; the middle-range hybrid HISS; or plain r²SCAN, whose gap is too narrow. The cell has 168 sites, on r²SCAN's lattice, with one mean-value k-point and smooth cutoffs centred on 510 eV (HSE06 and HISS) and 540 eV (DD-r²SCAN and r²SCAN). Each charge's start came from a search of many sites, shapes and spins in r²SCAN and HSE06, on an earlier build. HSE06 relaxed those starts. To find two states that a downhill path joins, one charge's structure is then given the other charge and relaxed. Each method relaxed both states at those spins, and followed each along the line through the minima, with closed shells kept unpolarised. Lower electronic states were searched for at both minima's structures, and not at the other points. The points take a looser SCF tolerance than the default, which moved a test's energy by under 0.2 meV. Where the carrier leaves its orbital on the defect, the difference of the two curves is extended as a straight line. Levels have Kumagai and Oba's correction (Phys. Rev. B 89, 195205), and count from that method's own band edges. The ions beyond the cell are added, as a second vibration that a point charge displaces, to the relaxation energies, Huang–Rhys factors, light, barriers and cross-sections. Cross-sections follow Alkauskas, Yan and Van de Walle (Phys. Rev. B 90, 075202), on each method's anharmonic curves. All take HSE06's electron–phonon coupling with the bands within 26 meV of the edge, uncorrected for the cell's charge, and a point charge's Sommerfeld factor at HSE06's harmonic mean mass. That analysis is by our own code. There is no spin–orbit coupling, dispersion term, vibrational entropy or narrowing of the gap by vibrations.", "lab_check": {"result": "This kind missed most of the marks that were set before it was compared with measurements. Only its levels passed. The figures are HSE06's, mostly for Si, Ge and GaN, and no gate oxide or silicon nitride was checked.", "levels": "Passed in HSE06 and DD-r²SCAN, and missed in the other two. 55 of 57 were found, and missed by 0.13 eV on average (10% of the gap), and by up to 0.67. DD-r²SCAN's missed by 0.13, HISS's by 0.18 and r²SCAN's by 0.28. Differences within a host missed by 0.14 eV, which is 90% of their mean size, though those over 0.2 eV had the right sign in 93% of pairs. The only three in oxides (Ga₂O₃ and ZnO) were all about 0.4 eV too shallow (34 to 71% of their depth). HSE06's gaps of GaN and AlN are 8% too narrow, and the other hybrids' 5 to 16% too wide. Oxides' gaps may be further off.", "relaxation_energies": "Missed. 20 were too large by 0.17 eV on average (53% of the measured mean), as an offset and not a factor, and the other hybrids' were larger still. In GaN about 0.07 eV of that comes from how the measured ones are defined. Changes within a host were good to 28%, and those over 0.1 eV had the right sign in 96% of pairs. Ten phonon energies were 37% too low, largely as they leave out the ions beyond the cell.", "light": "Missed. All 16 energies were too low, by 0.45 eV on average (17%; DD-r²SCAN's missed by 12% and HISS's by 11%) and by up to 1.3 in ZnO, though changes over 0.2 eV within a host all had the right sign. Ten widths in GaN were within 11% on average, but their order was unreliable.", "cross_sections": "Missed badly. 30 of 44 got a value. The 16 that release under three times their relaxation energy were off by a median factor of 10, and by up to 10⁵. The other 14 were off by a median factor of about 6,000, and by up to 10¹⁰ or more, nearly all too low, as were all 7 at attractive centres.", "barriers": "Missed. The cross-sections' own had a value for only 11, which missed by 0.02 eV on average, or as much as their size. Of the 16 classical barriers on the curves, 8 were under 0.1 eV, and the rest were 0.12 to 2.3 eV. So a high barrier or a small cross-section here doesn't show that the real capture is slow."}, "known_error": "A random sample, of 69 levels of 25 defects, was repeated in HSE06 in a cell about twice as large, at one k-point. In gaps over 2 eV the levels moved by 0.3% of the gap on average, the relaxation energies by 1.5% of their mean and the barriers by 5% of theirs. In narrower gaps those were 1.3%, 7% and 27%, the last mostly in a few cases. Cross-sections typically moved under twofold, but at worst by over 10⁵ (in Ge). By the later, fuller set of those repeats, about one in nine distances between the minima, and one in seven Huang–Rhys factors, moved by 10% or more. Searching 26 crossings in all coordinates changed their barriers by about 20% of their mean, and lowered 5 by over 0.1 eV. In a small cell, VASP's HSE06 repeated 172 sums of the two relaxation energies to 0.3% of their mean in the wider gaps, and to 0.5% in the narrower. In one more it ended in another electronic state, and was 55% higher. A barrier that rests on an extended curve is rough. Searching 61 defects again, with three times the random moves, found a lower state at 7 of their 183 stable charges (4%).", "definitions": "Q is the mass-weighted distance along the straight line from the higher charge's minimum (x = 0) to the lower's (x = 1). A charge's relaxation energy is its energy at the other's structure above its own minimum. Its phonon energy is from the cell's curvature along Q about that minimum, and its Huang–Rhys factor counts the phonons in its relaxation. A barrier on the curves is the least classical energy at which the two states meet, with the carrier at its band's edge. Tunnelling or a crossing off the line can make a real activation energy far lower, and a repulsive centre's field adds to it. Marcus's is (released − λ)²/4λ, for the mean relaxation energy λ, where the two are within twofold. A capture is inverted if it releases more than the final charge's relaxation energy. Light's energies are vertical ones, between the level and that band's edge. They're given where they lie in the gap and both charges keep the carrier on the defect, and don't show that it glows. A width is at half height, for a Gaussian. It takes one vibration along the line for all those in the cell, and so is narrower than they would give wherever soft and stiff ones both take part. A cross-section is for direct capture by many phonons alone, into one final structure, and is the coefficient over √(3kT/m), with the density-of-states mass. It leaves out capture through excited or hydrogen-like states, other vibrations, Auger capture and light, so a real one can be far larger. The carrier is taken to be in its band, though many oxides trap holes by themselves. A host's atom between the sites, with an empty site beside it, has sometimes just swung aside by about 1 Å, with its bonds whole. A small v is a vacancy.", "notes_with_values_in_HSE06_unless_they_name_another_method": ["Some of these results are doubtful; see the notes after them."], "band_gap_eV": {"HSE06": 3.02, "DD-r²SCAN": 4.08, "HISS": 4.04, "r²SCAN": 1.79}, "level_above_valence_band_eV": {"HSE06": 2.31, "DD-r²SCAN": 2.92, "HISS": 2.81, "r²SCAN": 1.43}, "distance_between_the_minima_u½Å": {"HSE06": 3.5, "DD-r²SCAN": 3.52, "HISS": 3.52, "r²SCAN": 3.41}, "longest_move_of_an_atom_Å": {"HSE06": 0.23, "DD-r²SCAN": 0.23, "HISS": 0.23, "r²SCAN": 0.23}, "part_of_each_relaxation_energy_from_ions_beyond_the_cell_eV": 0.26, "states": [{"charge": 0, "net_spin_μB": 1, "structure_in_HSE06": "One O lies between the sites, with 4 O at 2.02 to 2.62 Å, 1 Zn at 2.07 Å, 1 Hf at 2.08 Å and 1 In at 2.08 Å. One O lies between the sites, with 4 O at 2.02 to 2.63 Å, 1 Hf at 2.08 Å, 1 In at 2.08 Å and 1 Zn at 2.08 Å. One Hf lies on a 6-fold site of In, with 7 O at 2.08 to 2.19 Å. A 4-fold site of O is empty, 1.13 Å from the O, 1.12 Å from the O and 2.00 Å from the Hf.", "relaxation_energy_eV": {"HSE06": 1.35, "DD-r²SCAN": 1.46, "HISS": 1.52, "r²SCAN": 1.1}, "phonon_energy_meV": {"HSE06": 31, "DD-r²SCAN": 32, "HISS": 33, "r²SCAN": 28}, "Huang_Rhys_factor": {"HSE06": 39.0, "DD-r²SCAN": 41.0, "HISS": 42.0, "r²SCAN": 33.0}}, {"charge": -1, "net_spin_μB": 0, "structure_in_HSE06": "One O lies between the sites, with 2 Zn at 2.01 to 2.60 Å, 1 Hf at 2.04 Å, 1 In at 2.04 Å and 4 O at 2.39 to 2.56 Å. One O lies between the sites, with 1 Hf at 2.04 Å, 2 Zn at 2.04 to 2.58 Å, 1 In at 2.05 Å and 4 O at 2.39 to 2.54 Å. One Hf lies 0.33 Å from a 6-fold site of In, with 7 O at 2.04 to 2.27 Å. A 4-fold site of O is empty, 1.31 Å from the O, 1.35 Å from the O and 1.91 Å from the Hf.", "relaxation_energy_eV": {"HSE06": 1.66, "DD-r²SCAN": 1.79, "HISS": 1.88, "r²SCAN": 1.33}, "phonon_energy_meV": {"HSE06": 30, "DD-r²SCAN": 31, "HISS": 31, "r²SCAN": 28}, "Huang_Rhys_factor": {"HSE06": 51.0, "DD-r²SCAN": 54.0, "HISS": 56.0, "r²SCAN": 41.0}}], "electron_capture": {"reaction": "Hf_In–O_i(0) + e⁻ → Hf_In–O_i(-1)", "centre": "neutral", "energy_released_eV": {"HSE06": 0.71, "DD-r²SCAN": 1.16, "HISS": 1.23, "r²SCAN": 0.36}, "barrier_on_the_curves_eV": {"DD-r²SCAN": 0.05, "HISS": 0.05}, "Marcus's_barrier_eV": {"HSE06": 0.11, "DD-r²SCAN": 0.03, "HISS": 0.03, "r²SCAN": 0.15}, "absorbed_light_that_frees_the_carrier_eV": {"HSE06": 2.07, "DD-r²SCAN": 2.61, "HISS": 2.75, "r²SCAN": 1.46}, "doubts_on_the_cross_section": "The coupling along the line is very weak, as it is where symmetry forbids it, so other vibrations, or a band just past the edge, may carry the capture.", "direct_multiphonon_cross_section_at_300_K_cm²": {"HSE06": 1.1e-19, "DD-r²SCAN": 2.3e-18, "HISS": 2.3e-18, "r²SCAN": 1.3e-20}, "its_range_among_the_hybrids_in_decades": 1.3, "in_HSE06": {"coupling_eV_per_u½Å": 0.0012, "coupling_taken_at": "Hf_In–O_i(-1)", "Sommerfeld_factor_at_300_K": 1.0, "coefficient_at_300_K_cm³_per_s": 2.7e-12, "cross_section_cm²": {"150 K": 1.4e-20, "450 K": 2.9e-19}, "its_activation_energy_near_300_K_eV": 0.07}}, "hole_capture": {"reaction": "Hf_In–O_i(-1) + h⁺ → Hf_In–O_i(0)", "centre": "attractive", "energy_released_eV": {"HSE06": 2.31, "DD-r²SCAN": 2.92, "HISS": 2.81, "r²SCAN": 1.43}, "barrier_rests_on_an_extended_curve_in": "HSE06 and r²SCAN", "barrier_on_the_curves_eV": {"r²SCAN": 0.04}, "Marcus's_barrier_eV": {"HSE06": 0.11, "DD-r²SCAN": 0.26, "HISS": 0.18, "r²SCAN": 0.01}, "emitted_light_eV": {"HSE06": 0.95, "DD-r²SCAN": 1.47, "HISS": 1.29, "r²SCAN": 0.33}, "its_width_at_0_K_eV": {"HSE06": 0.47, "DD-r²SCAN": 0.49, "HISS": 0.5}, "doubts_on_the_cross_section": "An attractive centre often captures much faster through its hydrogen-like states.", "direct_multiphonon_cross_section_at_300_K_cm²": {"HSE06": 2.2e-17, "DD-r²SCAN": 1.2e-20, "HISS": 4e-19, "r²SCAN": 7.1e-15}, "its_range_among_the_hybrids_in_decades": 3.3, "in_HSE06": {"coupling_eV_per_u½Å": 0.0046, "coupling_taken_at": "Hf_In–O_i(0)", "Sommerfeld_factor_at_300_K": 18.0, "coefficient_at_300_K_cm³_per_s": 1.8e-10, "cross_section_cm²": {"150 K": 9.4e-18, "450 K": 5.7e-17}, "its_activation_energy_near_300_K_eV": 0.05}}, "agreement_between_methods": {"the_level_lies": {"in the gap's upper half": "HSE06, DD-r²SCAN, HISS and r²SCAN"}, "the_lower_barrier_on_the_curves_is": {"the electron's": "HSE06, DD-r²SCAN and HISS", "the hole's": "r²SCAN"}, "the_electron's_capture_is": {"not inverted": "HSE06, DD-r²SCAN, HISS and r²SCAN"}, "the_hole's_capture_is": {"inverted": "HSE06, DD-r²SCAN, HISS and r²SCAN"}, "range_of_λ_among_the_hybrids_as_percent_of_its_mean": 12}, "atoms_in_HSE06": {"orbital_that_takes_the_carrier": "By Löwdin's projections at x = 0.5 and one k-point, which can make like atoms differ, it has 42% on O2 (mostly p) and 41% on O1 (mostly p), and 1% on the half of the atoms that is furthest from the defect.", "bonds_and_near_distances_that_change_most_Å_from_0_to_-1": ["O1–O2 2.02 → 2.39", "Zn1–O11 2.256 → 2.457", "O5–Hf1 2.188 → 2.273", "In3–O12 2.230 → 2.289", "Zn1–O1 2.070 → 2.012", "In5–O8 2.094 → 2.042", "O9–In4 2.092 → 2.045"], "columns": "atom | place at x = 0, in Å from the defect's middle | move to x = 1, in Å | moments at x = 0 and 1, in μB | Bader charges likewise", "nearest_atoms": ["O1 | 0.28 -1.01 -0.36 | 0.15 -0.10 -0.03 | 0.46 0.00 | -1.03 -1.31", "O2 | -0.73 0.75 -0.35 | 0.00 0.23 -0.03 | 0.46 0.00 | -1.03 -1.31", "Hf1 | 1.01 0.58 0.77 | -0.05 -0.03 -0.10 | -0.01 0.00 | 2.76 2.74", "Zn1 | -0.58 -0.34 -2.12 | 0.02 0.01 0.17 | 0.00 0.00 | 1.39 1.38", "In1 | -2.32 0.70 0.99 | 0.02 0.03 -0.08 | 0.00 0.00 | 1.97 1.95", "In2 | -0.55 -2.36 0.99 | 0.04 0.00 -0.07 | 0.00 0.00 | 1.97 1.95", "O3 | 2.78 -0.26 -0.15 | 0.05 0.02 -0.02 | 0.00 0.00 | -1.36 -1.36", "O4 | 1.18 2.54 -0.16 | 0.06 0.03 -0.02 | 0.00 0.00 | -1.36 -1.35", "O5 | 2.63 1.52 1.92 | -0.01 -0.01 -0.01 | 0.00 0.00 | -1.35 -1.35", "O6 | -0.47 1.54 2.08 | 0.00 0.00 0.00 | 0.00 0.00 | -1.36 -1.36", "O7 | 1.10 -1.17 2.08 | 0.01 0.00 0.00 | 0.00 0.00 | -1.36 -1.36", "O8 | -2.30 2.68 -0.01 | -0.09 0.11 -0.01 | 0.03 0.00 | -1.29 -1.29", "O9 | 1.17 -3.33 0.00 | 0.05 -0.12 0.00 | 0.03 0.00 | -1.29 -1.30", "O10 | -2.17 -1.25 1.84 | 0.02 0.02 -0.04 | 0.00 0.00 | -1.31 -1.31", "In3 | -0.57 3.48 0.94 | 0.00 -0.05 -0.06 | 0.00 0.00 | 1.98 1.98", "O11 | -0.65 -0.38 -4.37 | 0.01 0.00 -0.03 | 0.00 0.00 | -1.34 -1.34", "In4 | 1.09 -5.17 0.99 | 0.01 -0.03 0.05 | 0.00 0.00 | 1.98 1.97", "In5 | -3.93 3.53 0.99 | -0.03 0.02 0.05 | 0.00 0.00 | 1.98 1.97", "O12 | -2.22 4.45 2.10 | 0.01 0.01 0.01 | 0.00 0.00 | -1.34 -1.34"]}, "curves_in_HSE06": {"columns": "x | Q in u½Å | the cell's energy in eV above its own minimum, of Hf_In–O_i(0) | of Hf_In–O_i(-1). Brackets mark a point that the curve leaves out, as one charge's electrons are changing their state there or before it, and a dash one that wasn't obtained.", "points": ["-1.26 | -4.39 | (1.488) | –", "-0.91 | -3.17 | 1.399 | –", "-0.62 | -2.17 | 0.626 | (2.910)", "-0.33 | -1.16 | 0.166 | (2.297)", "0.00 | 0.00 | 0.000 | 1.401", "0.25 | 0.87 | 0.082 | 0.784", "0.50 | 1.75 | 0.308 | 0.341", "0.75 | 2.62 | 0.653 | 0.083", "1.00 | 3.50 | 1.094 | 0.000", "1.32 | 4.63 | 1.774 | 0.131", "1.69 | 5.93 | (2.670) | 0.590", "2.08 | 7.27 | (3.524) | 1.394", "2.49 | 8.70 | – | 2.600"]}, "host_crystal": {"primitive_cell_Å": ["6.6346 0.0248 0.0275", "-1.6479 2.8543 0.0000", "1.6985 0.9806 8.6074"], "supercell_matrix": [[-2, -3, 1], [0, 3, -1], [-1, -3, -1]], "nearest_image_Å": 13.2, "means_over_directions_in_r²SCAN": {"optical_permittivity": 4.05, "static_permittivity": 11.9, "mean_longitudinal_optical_phonon_meV": 70}, "masses_of_one_band_and_valley_in_HSE06": {"electron": {"density_of_states": 0.25, "harmonic_mean": 0.25}, "hole": {"density_of_states": 2.1, "harmonic_mean": 1.7}}}, "notes_on_the_results": {"notes_with_values_in_HSE06_unless_they_name_another_method": ["Hf_In–O_i(0) is never the lowest charge (a negative U), by at least 0.17 eV: +1 and -1 are equal at 2.48 eV from the valence band's edge, though their lowest states and its own aren't all on one kind of site."]}, "run_times": ["HSE06 relaxation and search for lower electronic states in our DFT code, 3 runs (169 atoms): 25 to 41 s each on one H100.", "HSE06 in our DFT code: both charges' relaxations, the points of both curves, and the searches for lower electronic states (169 atoms): 200 s on one H100.", "HSE06 relaxation of the perfect supercell, and band edges in the primitive cell, in our DFT code (168 atoms): 20 s on one H200.", "HSE06 electron–phonon couplings with the band edges in our DFT code (169 atoms): 150 s on one H100.", "DD-r²SCAN in our DFT code: both charges' relaxations, the points of both curves, and the searches for lower electronic states (169 atoms): 299 s on one H100.", "DD-r²SCAN relaxation of the perfect supercell, and band edges in the primitive cell, in our DFT code (168 atoms): 27 s on one H200.", "HISS in our DFT code: both charges' relaxations, the points of both curves, and the searches for lower electronic states (169 atoms): 310 s on one H100.", "HISS relaxation of the perfect supercell, and band edges in the primitive cell, in our DFT code (168 atoms): 41 s on one H200.", "r²SCAN in our DFT code: both charges' relaxations, the points of both curves, and the searches for lower electronic states (169 atoms): 1,211 s on 32 vCPUs (AMD EPYC 9755).", "r²SCAN relaxation of the perfect supercell, and band edges in the primitive cell, in our DFT code (168 atoms): 18 s on 32 vCPUs (AMD EPYC)."]}